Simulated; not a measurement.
{"formula": "SiO2", "space_group": "P3_221", "property": "point defect", "of": {"defect": "Cd on Si's site"}, "method": {"name": "DD-RSH-CAM supercell at one k-point, with the atoms relaxed from where r²SCAN left them after a search in PBEsol, and corrected for its size, with r²SCAN's changes of energy in a larger supercell of 162 atoms", "program": "VASP 6.6.1, with our DFT code for the band gap and the permittivities, and pydefect 0.10.1 for the correction", "known_error": "This sort of defect wasn't checked systematically, but donors' levels deeper than 0.1 eV were 0.4 eV from measured ones on average, and anion vacancies' 0.2 eV; those tests had no larger supercell and no relaxation in the hybrid. This method failed a later check on impurities of many sorts, though it would have passed without the cases in Ge. It missed 6 of 24 measured levels, and we allowed at most a fifth. With each missed one put at a band edge, it was off by 19% of the gap on average, and a guess of mid-gap by 28%. That leaves out 82 more, which it hadn't settled or hadn't been run for. Of the 17 in hosts other than Ge it missed 3, and was off by 14%, against that guess's 25%."}, "notes": ["Charges from +4 to −2 were calculated, in a supercell of 72 atoms whose images lie 9.8 Å apart. There, at one mean-value k-point, away from Γ, VASP relaxed 44 defect structures with PBEsol, and then, with r²SCAN, the best at each charge that the defect held. A relaxation stops, often at its first step in the second functional, once it is predicted to gain under 4 meV more in the first or 8 meV in the second, and that gain is counted. One that runs out of steps may have up to 50 meV left. The size correction (after Kumagai and Oba) uses a static permittivity of 4.4 to 4.6 by axis.", "VASP then relaxed the perfect cell and eight of the defect's structures in DD-RSH-CAM, on the same lattice. The perfect cell's atoms moved by up to 0.12 Å, which gained 1.12 eV, and the defect's structures were given the same moves beforehand. The valence-band top is the perfect cell's highest level, moved by r²SCAN's step from its k-point to the true top. The gap of 10.94 eV is DD-RSH-CAM's by our DFT code on r²SCAN's structure, plus the 0.09 eV by which relaxing widened it at the cell's k-point. DD-RSH-CAM's share of exact exchange falls from 100% at short range to 42% at long range, which is the inverse of the crystal's electronic permittivity, and is half way between at 0.3 Å.", "In our tests on nine oxides of Zn, Cd or main-group metals, DD-RSH-CAM's gap was always wider than the measured one, by 0.7 eV on average. So this gap may be too wide, and levels may lie nearer one edge or both than is given.", "The remaining notes are on the crystal's structure and ground state.", "The gap in r²SCAN is typically 20 to 30% too narrow, by our tests."], "caution": "Some of these results are doubtful; see the notes after them.", "values": {"host_band_gap_eV": 10.94, "stable_charges": null, "transition_levels": [{"charges": "+2/0", "above_valence_band_eV": null, "below_conduction_band_eV": null}, {"charges": "0/-1", "above_valence_band_eV": null, "below_conduction_band_eV": null}, {"charges": "-1/-2", "above_valence_band_eV": 5.65, "below_conduction_band_eV": 5.29}], "capture_of_a_carrier": {"charge_before": -1, "captures": "electron", "zero_phonon_line_eV": 5.29, "relaxation_energy_eV": 1.76, "mean_phonon_energy_meV": 88, "huang_rhys_factor": null, "classical_barrier_to_nonradiative_capture_eV": 1.77, "emission_peak_if_radiative_eV": 3.53, "emission_width_at_300_K_eV": 0.96}}, "structure": {"cell": {"a": 4.923, "c": 5.418}, "sites": [["Si", "3a", 0.4693, 0, "2/3"], ["O", "6c", 0.1448, 0.7315, 0.5483]], "relaxed_in": "r²SCAN", "starting_structure": "a measured one from the Crystallography Open Database"}, "ground_state": {"method": "r²SCAN", "program": "our DFT code", "energy_above_hull_meV_per_atom": 0, "magnetic_order": "none"}, "notes_on_the_results": {"notes": ["The study in r²SCAN has these doubts. At a charge of +3 the last hole lies on the host, is repelled by the defect, and is bound by less than the valence-band top moves from r²SCAN to HSE06, so that charge isn't counted. At a charge of 0 the second hole comes out 2.85 eV less deep than the first, but from plain r²SCAN, which tends to spread such carriers. So that charge may well lie lower, and its energy and levels aren't settled. By this method a hole also traps itself in the perfect crystal, by 0.68 eV, so no more than the rest of its depth binds it to the defect. Whether a charge more positive than 0 is stable isn't known, since that turns on an energy that this method can't give. The hybrid started only from its structures, so a level beside a charge of 0 isn't settled here either.", "A charge of +3 isn't counted, since in r²SCAN the last carrier at +3 lies on the host, and is repelled by the defect.", "With r²SCAN, VASP also relaxed the states that are stable or nearly so in a larger supercell, of 162 atoms whose images lie 13.8 Å apart, and corrected them likewise. That changed their energies by +0.37 eV at +3, +0.30 eV at +2, −0.24 eV at +1, −0.05 eV at 0, −0.14 eV at −1 and +0.03 eV at −2. DD-RSH-CAM wasn't run in that cell, and its energies at those charges are given the same changes. A still larger cell might move a level by up to as much again, either way.", "As the Fermi level rises through the gap, the defect's charge seems to go from +3 to +2, then 0, then −1, then −2. (+3/+2) isn't settled, and came out 2.31 eV above the valence-band top and 8.63 eV below the conduction-band bottom. (+2/0) isn't settled, and came out 3.42 eV above the valence-band top and 7.52 eV below the conduction-band bottom. It takes more than one electron at once (negative U), and there the charge +1 lies 0.44 eV higher. (0/−1) isn't settled, and came out 4.61 eV above the valence-band top and 6.33 eV below the conduction-band bottom. (−1/−2) lies 5.65 eV above the valence-band top and 5.29 eV below the conduction-band bottom.", "Counting from the valence-band top, the study from r²SCAN's energies, in HSE06's gap of 7.8 eV, has (+3/+2) at 0.31 eV; (+2/0) at 1.45 eV; (0/−1) unsettled at 1.46 eV; (−1/−2) at 4.31 eV. That puts (+3/+2) 7.47 eV, (+2/0) 6.33 eV and (−1/−2) 3.47 eV below HSE06's conduction-band bottom. That study's energy at a charge of −1 isn't plain r²SCAN's, whose self-interaction tends to spread a carrier. The trapped hole's energy is taken from its orbital, as calculated in the same structure without that carrier. Not all of that study's levels are settled.", "At a charge of −2, it has 4 O at 2.08 to 2.11 Å, where Si had 4 O at 1.59 Å, and lies 0.3 Å off the site, and 4 O atoms have moved 0.6 to 0.8 Å off their sites. At a charge of −1, with one unpaired electron and 92% of the atoms' spin on one O, it has 4 O at 2.01 to 2.39 Å, where Si had 4 O at 1.59 Å, and lies 0.6 Å off the site, and 2 O atoms have moved 0.8 to 0.9 Å away from the defect's site. At a charge of 0, with two unpaired electrons and 93% of the atoms' spin on two O, it has 2 O at 1.97 Å, where Si had 4 O at 1.59 Å (of which 2 O are now 2.47 Å away), and lies 1.1 Å off the site, and 2 O atoms have moved 0.9 Å away from the defect's site. At a charge of +2, it has 4 O at 2.02 to 2.34 Å, where Si had 4 O at 1.59 Å (of which 2 O are now 3.01 Å away), and lies 2.1 Å off the site, and one O atom has moved 2.2 Å off its site, and two O have formed a bond of 1.37 Å. At a charge of +3, with one unpaired electron and 91% of the atoms' spin on one O, it has 4 O at 2.15 to 2.28 Å, where Si had 4 O at 1.59 Å (of which 2 O are now 3.07 to 3.09 Å away), and lies 2.2 Å off the site, and one O atom has moved 2.2 Å off its site, and two O have formed a bond of 1.37 Å.", "The defect's own relaxation in DD-RSH-CAM gained 1.53 eV at +3, 1.01 eV at +2, 0.47 eV at +1, 1.08 eV at 0, 0.30 eV at −1 and 0.27 eV at −2. With self-interaction taken out, the study in r²SCAN traps a hole 4.31 eV from the valence-band top, at a charge of −1. Methods can differ by half an eV or more on such a carrier, even on one structure.", "At a charge of −1 the defect can capture an electron from the conduction-band bottom, which frees 5.29 eV. The atoms then move, by 4.9 amu^½ Å in mass-weighted distance, and give 1.76 eV to phonons, so the emission peaks at 3.53 eV. Of that relaxation, 0.46 eV is the correction for the cell's size, mostly for the ions' polarisation beyond it. The motion and its forces are only those within the cell. By the forces that set off that motion, the phonons' mean energy is 88 meV, and so the Huang–Rhys factor is 20. That makes the band 0.93 eV wide at half its height in the cold, and 0.96 eV at 300 K. The two states' parabolas cross 1.8 eV up, which is the classical barrier to capture without light. Any error in DD-RSH-CAM's gap passes into these energies. Stiff modes rule the phonons' mean energy, and far softer ones the atoms' motion, so that Huang–Rhys factor can't be trusted. This hybrid's light wasn't checked against measurement.", "At a charge of +4, +2 and 0 at least one starting structure didn't settle, or rearranged the whole cell, and is left out.", "These further numbers aren't settled. A state at a charge of +4 isn't counted, since in the hybrid even the atoms far from the defect moved a long way. If it is counted, then by DD-RSH-CAM's own states, at +4, +3, +2, +1, 0, −1 and −2, (+4/+2) lies 3.01 eV above the valence-band top.", "No charge more negative than −2 was calculated, so any level at which this Cd takes electrons into its own s shell is missing. Each charge's spin was chosen at a k-point that splits degenerate levels, and in PBEsol unless another came close there, so a higher one may be the true one. At a charge of +2 and +3 it has moved so far that it is really an interstitial beside a vacancy. This Cd has no valence electron left to give once the defect's charge is −2, so at +2 the further holes are on the host's atoms. Only the nearest neighbours are listed, so longer bonds may be left out.", "This defect has no settled list of stable charges in HSE06 or DD-RSH-CAM, so the functionals aren't compared on those, or on whether it has donor or acceptor levels. The one level that can be compared is (−1/−2): r²SCAN, HSE06 and DD-RSH-CAM put it 55%, 42% and 52% of the way up their gaps, and differ by 13% of the gap. Levels that aren't settled in r²SCAN, HSE06 or DD-RSH-CAM are left out of this comparison, and the functionals may differ more on those. These results aren't independent: each hybrid starts from r²SCAN's structures and spins and tries no other charge, and r²SCAN takes HSE06's band edges."]}, "run_times": {"this_property": ["Our DFT code, r²SCAN DFPT permittivity and Born charges with their ground state (9 atoms, 5×5×5 k-mesh, further k-points of its own for the field's response): 7 s on 4 vCPUs (AMD EPYC 9R45).", "Our DFT code, RPA@r²SCAN dielectric matrix at one q-point with its ground state (9 atoms, 9 k-points, 1,021 empty bands, 150 eV screening cutoff): 10 s on 16 vCPUs (AMD EPYC).", "Our DFT code, DD-RSH-CAM single point (9 atoms, 4×4×4 k-mesh): 12 s on 16 vCPUs (AMD EPYC).", "Our DFT code, DD-RSH-CAM's screened stand-in single point with band energies (9 atoms, 4×4×4 k-mesh, bands at 3 k-points): 17 s on 16 vCPUs (AMD EPYC).", "Our DFT code, r²SCAN single point (9 atoms, 5×5×5 k-mesh): 3 s on 4 vCPUs (AMD EPYC).", "Our DFT code, HSE06 single point with band energies (9 atoms, 4×4×4 k-mesh, bands at 3 k-points): 11 s on 16 vCPUs (AMD EPYC).", "Our DFT code, r²SCAN single point with band energies (9 atoms, 180 k-points, bands at 4 k-points): 4 s on 4 vCPUs (AMD EPYC).", "Our DFT code, r²SCAN DFPT Γ-point phonons, permittivity and Born charges with their ground state (9 atoms, 5×5×5 k-mesh, further k-points of its own for the field's response): 11 s on 16 vCPUs (AMD EPYC).", "pydefect, finite-size charge corrections, 65 runs: 1 to 4 s each on 4 vCPUs, summing to 2.6 min.", "Its runs, timed or not, include those on the perfect crystal, and the semilocal search for the defect's structures."]}}